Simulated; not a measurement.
{"formula": "Sc4Mg2Zr", "space_group": "Cmmm", "property": "relaxed structure and formation energy", "method": {"name": "r²SCAN", "program": "dft", "known_error": "On alloys and other crystals with few anions or none in our tests, it missed measured formation enthalpies by 0.05 eV per atom and volumes by 1.5% on average. Its competing phases and elements may have used any of our builds. Put on one zero, their energies agreed within 0.13 meV per atom in nine of ten, but about one magnetic run in fifty ended in another state."}, "notes": ["A learned potential took the relaxation's first steps, and DFT finished it. No distortion of lower symmetry was looked for, except any that an order of spins or orbitals brings, so the crystal may be unstable against one.", "The hull is built from a list of measured and predicted phases of these elements, in the same method. Most of those were relaxed by a learned potential and then loosely by DFT, which in a few left the potential's cell as it was.", "In our tests the cohesive energies of 22 transition metals missed by 0.4 eV per atom on average, and a compound carries its elements' errors in proportion.", "The states at the Fermi level are averaged over about 0.1 eV.", "A label such as Sc1 counts that element's sites, in the structure's order.", "The formation energy is relative to hcp Sc (ferromagnetic in r²SCAN, unlike the real metal; the moments lower that metal by about 40 meV per Sc atom), hcp Mg and ω-Zr (lower in r²SCAN than its usual form).", "Our list of phases has no other structure of this formula, so none was compared."], "caution": "Some of these results are doubtful; see the notes after them.", "values": {"formation_energy_eV_per_atom": 0.07, "energy_above_hull_meV_per_atom": 103, "cohesive_energy_eV_per_atom": 3.53, "band_gap_eV": 0.0, "states_at_fermi_level_per_eV_per_atom": 0.94, "unenhanced_sommerfeld_coefficient_mJ_per_K2_per_mol_of_atoms": 2.22, "density_g_per_cm3": 3.09, "volume_Å3_per_atom": 24.53, "magnetic_order": "antiferromagnetic", "kind_of_order_is_decided_in_this_method": true, "net_moment_μB_per_formula_unit": 0.0, "dimensions_of_bonding": 3, "is_polar": false, "nearest_neighbours_Å": {"Mg–Mg": 3.1, "Sc–Sc": 3.22, "Zr–Zr": 3.22}, "neighbours": {"Sc1": "8 Sc (2 at 3.22, 2 at 3.25 and 4 at 3.28 Å) and 4 Zr at 3.22 Å [cuboctahedron]", "Sc2": "8 Sc (2 at 3.22, 2 at 3.25 and 4 at 3.28 Å) and 4 Mg at 3.23 Å [cuboctahedron]", "Mg": "6 Mg (2 at 3.10, 2 at 3.22 and 2 at 3.25 Å) and 4 Sc at 3.23 Å", "Zr": "4 Zr (2 at 3.22 and 2 at 3.25 Å) and 8 Sc at 3.22 Å [cuboctahedron]"}, "lowest_mixture_of_other_formulas": [{"formula": "ScMg2Zr", "space_group": "P4mm", "share_of_atoms": 0.571, "formation_energy_eV_per_atom": -0.057, "structure_is_from": "Alexandria"}, {"formula": "Sc", "share_of_atoms": 0.429}], "energy_above_that_mixture_meV_per_atom": 103}, "structure": {"cell": {"a": 3.248, "b": 32.882, "c": 3.215}, "sites": [["Sc", "4i", 0, 0.0688, 0], ["Sc", "4j", 0, 0.3598, 0.5], ["Mg", "4i", 0, 0.2098, 0], ["Zr", "2c", 0.5, 0, 0.5]], "relaxed_in": "r²SCAN", "before_relaxation": {"source": "a calculated one from the Alexandria database", "space_group": "Cmmm", "cell": {"a": 3.226, "b": 32.877, "c": 3.189}, "sites": [["Sc", "4i", 0, 0.0684, 0], ["Sc", "4j", 0, 0.3591, 0.5], ["Mg", "4i", 0, 0.2095, 0], ["Zr", "2c", 0.5, 0, 0.5]]}}, "notes_on_the_results": {"notes": ["DFT often gives a metal weak moments that the real one lacks, so this one's may not be real.", "Against the structure on which the magnetic orders were first compared, the lowest one's relaxation strains the crystal by up to 3.4%."]}, "run_times": {"relaxation_and_ground_state": ["The learned potential PET-MAD, first guess at the structure, which DFT may not use (7 atoms): 13 s on 4 vCPUs (AMD EPYC).", "r²SCAN single point, 10 runs (7 atoms): from 8 s (264 k-points, light settings) to 41 s (264 k-points, spin-polarised, light settings) on 4 vCPUs (AMD EPYC), summing to 3.7 min.", "r²SCAN single point, 12 runs (spin-polarised): from 12 s (7 atoms, 576 k-points, light settings) to 87 s (14 atoms, 242 k-points) on 16 vCPUs, summing to 7.1 min.", "r²SCAN relaxation, 3 runs (7 atoms, 240 k-points, spin-polarised): from 19 s (5 steps) to 54 s (8 steps) on 16 vCPUs, summing to 2.0 min.", "r²SCAN single point, 5 runs (14 atoms, spin-polarised, light settings): from 97 s (162 k-points) to 6.5 min (182 k-points) on 16 vCPUs, summing to 22 min.", "r²SCAN single point with band energies (7 atoms, 484 k-points, bands at 252 k-points, spin-polarised): 84 s on 16 vCPUs (Intel Xeon).", "Together these used 9.0 vCPU-hours."]}}